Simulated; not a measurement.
{"formula": "TmRh3C", "space_group": "Pm-3m", "property": "relaxed structure and formation energy", "method": {"name": "r²SCAN", "program": "our DFT code", "known_error": "On compounds of trivalent lanthanides with 4f in the core in our tests, it missed measured volumes by 1.5% and five formation enthalpies by 0.1 eV per atom on average. Its competing phases and elements may have used one too. Put on one zero, their energies agreed within 0.13 meV per atom in nine of ten, but about one magnetic run in fifty ended in another state."}, "notes": ["A learned potential took the relaxation's first steps, and DFT finished it. No distortion of lower symmetry was looked for, except any that an order of spins or orbitals brings, so the crystal may be unstable against one.", "The hull is built from a list of measured and predicted phases of these elements, in the same method. Most of those were relaxed by a learned potential and then loosely by DFT, which in a few left the potential's cell as it was.", "The states at the Fermi level are averaged over about 0.1 eV.", "Our list of phases has no other structure of this formula, so none was compared.", "Tm is calculated as trivalent, with its 4f electrons held in the core, so their moment and levels are left out. Its PAW file is pslibrary's, regenerated with an added f projector that was set by agreement with VASP."], "values": {"formation_energy_eV_per_atom": -0.612, "energy_above_hull_meV_per_atom": 30, "band_gap_eV": 0.0, "states_at_fermi_level_per_eV_per_atom": 0.08, "unenhanced_sommerfeld_coefficient_mJ_per_K2_per_mol_of_atoms": 0.19, "density_g_per_cm3": 11.61, "volume_Å3_per_atom": 14.0, "magnetic_order_without_4f_moments": "none", "dimensions_of_bonding": 3, "is_polar": false, "nearest_neighbours_Å": {"Rh–C": 2.06, "Tm–Rh": 2.91}, "neighbours": {"Tm": "12 Rh at 2.91 Å [cuboctahedron]", "Rh": "2 C at 2.06 Å (180° apart), 4 Tm at 2.91 Å and 8 Rh at 2.91 Å", "C": "6 Rh at 2.06 Å [CRh₆ octahedron]"}, "lowest_mixture_of_other_formulas": [{"formula": "Tm2Rh6C", "space_group": "Fm-3m", "share_of_atoms": 0.9, "formation_energy_eV_per_atom": -0.713, "structure_is_from": "Alexandria"}, {"formula": "C", "share_of_atoms": 0.1}], "energy_above_that_mixture_meV_per_atom": 30}, "structure": {"cell": {"a": 4.122}, "sites": [["Tm", "1a", 0, 0, 0], ["Rh", "3c", 0, 0.5, 0.5], ["C", "1b", 0.5, 0.5, 0.5]], "relaxed_in": "r²SCAN", "before_relaxation": {"source": "a calculated one from the Materials Project", "space_group": "Pm-3m", "cell": {"a": 4.126}, "sites": [["Tm", "1a", 0, 0, 0], ["Rh", "3c", 0, 0.5, 0.5], ["C", "1b", 0.5, 0.5, 0.5]]}}, "notes_on_the_results": {"notes": ["The formation energy is relative to hcp Tm (with weak ferromagnetic 5d moments in r²SCAN; another order or stacking of that metal may lie slightly lower), fcc Rh and graphite.", "The relaxed crystal is itself among the listed phases, one from the Materials Project, and the Materials Project or the COD lists a sample in its space group.", "Formation energies here have false steps from one lanthanide to the next. The energy above the hull mostly cancels these steps. These calculations overstate the lanthanides' contraction. In our r²SCAN tests against measured cells, insulators' volumes were typically 2% too large with Pr or Nd and 1 to 2% too small with Dy to Tm, against 0.5% too large with Y, La or Lu.", "No lower state came from starting with parallel spins.", "Its electrons could fill whole bands, but these overlap the next by at least 1.09 eV."]}, "run_times": {"relaxation_and_ground_state": ["Our DFT code, r²SCAN single point, 5 runs (5 atoms): from 4 s (128 k-points, spin-polarised) to 7 s (500 k-points, spin-polarised, light settings) on 4 vCPUs, summing to 27 s.", "Our DFT code, r²SCAN relaxation (5 atoms, 9×9×9 k-mesh, 5 steps): 8 s on 4 vCPUs (AMD EPYC).", "Our DFT code, r²SCAN single point with band energies (5 atoms, 686 k-points, bands at 118 k-points): 7 s on 4 vCPUs (AMD EPYC).", "Together these used 2.8 vCPU-minutes."]}}